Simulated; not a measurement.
{"formula": "Rb6HgSe4", "space_group": "P6_3mc", "property": "orbital make-up of the electronic states", "method": {"name": "r²SCAN+rVV10, with Löwdin's projections of the states", "program": "our DFT code", "known_error": "In our tests on 61 crystals, our DFT code and VASP agreed within 0.05 eV on a centre and 1 point on a share nine times in ten, but another choice of orbitals often changes a share by 10 to 60% of itself, and typically moves a centre by 0.1 eV, or by 0.3 for an early metal's d and 0.7 for a metal's p."}, "notes": ["Our DFT code projects the states on free atoms' orbitals, made orthogonal by Löwdin's method, and our own script averages over energy, so counts and shares are approximate.", "A shell's centre is the mean energy of the middle 80% of its filled states, over all its element's atoms, and its marks are the means around their 10% and 90% points. Its count includes its share of the bonds, so a formally empty shell has one too.", "Energies are from the valence-band top, and states are counted down to −17 eV. A shell may have gaps between its marks, so its centre is a mean and needn't be a level. Weight in a distant band can pull a mark far out, and the centre too.", "The shares of the highest filled and the lowest empty state are means over any states that are degenerate with them. Those within 0.3 eV can differ, since a flatter band nearby can outweigh that state.", "These states are calculated without spin–orbit coupling, which would split Hg 5d, Rb 4p and Se 4p.", "The remaining notes are on the crystal's structure and ground state.", "The gap in r²SCAN+rVV10 is typically 20 to 30% too narrow, by our tests."], "caution": "Some of these results are doubtful; see the notes after them.", "values": {"filled_shells": {"Rb 4p": {"electrons_per_atom": 6.0, "centre_eV": -10.79, "lower_mark_eV": -11.3, "upper_mark_eV": -10.4}, "Hg 5d": {"electrons_per_atom": 10.0, "centre_eV": -5.78, "lower_mark_eV": -5.8, "upper_mark_eV": -5.3}, "Se 4p": {"electrons_per_atom": 5.3, "centre_eV": -0.7, "lower_mark_eV": -2.2, "upper_mark_eV": -0.2}}, "shares_within_0.3_eV_of_the_valence_band_top_percent": {"Se 4p": 91, "Hg 5d": 4, "the rest": 5}, "shares_within_0.3_eV_of_the_conduction_band_bottom_percent": {"Se 4p": 15, "the rest": 85}, "shares_of_the_highest_filled_state_percent": {"Se 4p": 94, "Hg 5d": 3, "the rest": 3}, "shares_of_the_lowest_empty_state_percent": {"Se 4p": 9, "the rest": 91}}, "structure": {"cell": {"a": 10.73, "c": 8.102}, "sites": [["Rb", "6c", 0.1494, 0.8506, 0], ["Rb", "6c", 0.4756, 0.5244, 0.3185], ["Hg", "2b", "1/3", "2/3", 0.6949], ["Se", "2b", "1/3", "2/3", 0.0345], ["Se", "6c", 0.1931, 0.8069, 0.595]], "relaxed_in": "r²SCAN+rVV10", "starting_structure": "a calculated one from the Materials Project"}, "ground_state": {"method": "r²SCAN+rVV10", "program": "our DFT code", "energy_above_hull_meV_per_atom": 0, "magnetic_order": "none"}, "notes_on_the_results": {"notes": ["The highest energy at which Rb 4p holds most of the states is −10.16 eV, and the next band begins 4.30 eV above that.", "The rest of the states lies in shells that aren't named, such as most elements' outer s, or in no orbital, as between the atoms. At the conduction-band bottom it is so large that the named shells are a poor description. Most metals' empty p shells aren't projected on, so their neighbours' counts and shares take in part of that weight."]}, "run_times": {"this_property": ["Our DFT code, r²SCAN+rVV10 single point with density of states (22 atoms, 3×3×3 k-mesh, 252-point k-mesh for the density of states): 99 s on 16 vCPUs (AMD EPYC)."]}}